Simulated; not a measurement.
{"formula": "SrCa3Mg4Si8O24", "space_group": "P2", "property": "refractive index and optical absorption", "method": {"name": "r²SCAN by independent particles, moved to HSE06's gap, without excitons, local fields, phonons or spin–orbit coupling", "program": "dft", "known_error": "In our tests on 54 crystals with direct gaps over 1.2 eV, it missed the refractive index measured below the gap by 3% on average, while Abbe numbers were about a quarter too high, and absorption near the edge was often only half the measured."}, "notes": ["The onsets share the error of HSE06's gap. In our tests on 19 crystals other than halides to which it gave over 6 eV, HSE06 missed the measured gap, mostly an edge of absorption, by 0.65 eV on average, and was usually too narrow.", "The remaining notes are on the crystal's structure and ground state.", "The gap in r²SCAN is typically 20 to 30% too narrow, by our tests."], "structure": {"cell": {"a": 5.265, "b": 8.983, "c": 9.769, "beta": 105.57}, "sites": [["Sr", "1a", 0, -0.0009, 0], ["Ca", "1b", 0, 0.8931, 0.5], ["Ca", "1c", 0.5, 0.394, 0], ["Ca", "1d", 0.5, 0.4945, 0.5], ["Mg", "1a", 0, 0.6006, 0], ["Mg", "1b", 0, 0.2866, 0.5], ["Mg", "1c", 0.5, 0.7825, 0], ["Mg", "1d", 0.5, 0.1018, 0.5], ["Si", "2e", 0.1897, 0.2897, 0.2155], ["Si", "2e", 0.1937, 0.6002, 0.7127], ["Si", "2e", 0.3074, 0.7846, 0.2869], ["Si", "2e", 0.3125, 0.1022, 0.7829], ["O", "2e", 0.1046, 0.6758, 0.3514], ["O", "2e", 0.11, 0.2138, 0.8456], ["O", "2e", 0.2038, 0.4436, 0.1379], ["O", "2e", 0.208, 0.4444, 0.6378], ["O", "2e", 0.2248, 0.1072, 0.6128], ["O", "2e", 0.2258, 0.7731, 0.117], ["O", "2e", 0.2771, 0.6059, 0.8831], ["O", "2e", 0.2761, 0.2829, 0.3856], ["O", "2e", 0.2911, 0.942, 0.3597], ["O", "2e", 0.309, 0.945, 0.8569], ["O", "2e", 0.3942, 0.7102, 0.6477], ["O", "2e", 0.3925, 0.1804, 0.1523]], "relaxed_in": "r²SCAN", "starting_structure": "a calculated one from the Materials Project"}, "values": {"refractive_index_at_long_wavelengths": 1.66, "electronic_permittivity": 2.76, "refractive_index_at_589_nm": 1.67, "refractive_index_at_589_nm_by_polarisation": {"at 39° from a": 1.66, "along b": 1.67, "at 23° from c": 1.69}, "birefringence_at_long_wavelengths": 0.029, "birefringence_at_589_nm": 0.03, "abbe_number": 75, "onset_of_direct_absorption_at_1_per_μm_eV": 7.11, "onset_above_band_gap_eV": 0.15, "onset_of_direct_absorption_at_10_per_μm_eV": 8.3, "direct_absorption_at_589_nm_per_μm": 0, "efficiency_of_an_ideal_solar_cell_0.5_μm_thick_by_direct_absorption_percent": 0.0}, "ground_state": {"method": "r²SCAN", "program": "dft", "energy_above_hull_meV_per_atom": 2, "magnetic_order": "none"}, "notes_on_the_results": {"notes": ["Every transition is moved up by 1.05 eV, which makes the least direct gap 6.96 eV, as in HSE06. That is also its band gap. The calculated cell is nearly 2 copies of a smaller one, whose bands it folds together, so the least direct gap here may be an indirect gap of that smaller cell.", "The transition across r²SCAN's least direct gap, at Γ in this cell's folded zone, is allowed: its Kane energy 2|p|²/m is 1.47 eV, as a mean over polarisations.", "Some polarisation reaches 1 per μm at 6.98 eV, and at 7.63 eV all of them do, a spread of 0.65 eV. The first polarisation lies nearly perpendicular to the bc plane and the last along b, 90° apart.", "Up to 14 eV, the mean ε₂, smoothed by 0.1 eV, has a peak of 3.4 at 10.8 eV."]}, "run_times": {"this_property": ["HSE06 single point with band energies (40 atoms, 16 k-points, bands at 4 k-points): 29 s on 16 vCPUs (AMD EPYC 9R45).", "r²SCAN single point with independent-particle optics (40 atoms, 54 k-points, 258 bands, k·p interpolation between the k-points): 90 s on 16 vCPUs (AMD EPYC).", "r²SCAN single point with independent-particle optics (40 atoms, 54 k-points, 1 k-point for the optics, 94 empty bands): 33 s on 16 vCPUs (AMD EPYC).", "Together these used 41 vCPU-minutes."]}}